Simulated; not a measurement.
{"formula": "SrAu2Zn2In", "space_group": "P-3m1", "property": "Mössbauer parameters", "of": {"nucleus": "197Au"}, "method": {"name": "r²SCAN", "program": "dft", "known_error": "Those of linear gold(I) were 11 to 38% too small, and those of square-planar gold(III) up to 1.9 mm/s off, most of all where the measured one is near zero."}, "notes": ["Spin–orbit coupling is left out, which can move the gradients at and beside Au and In. In our tests it moved some heavy elements' by next to nothing, and Bi's in Bi₂Se₃ by over half.", "The line was fitted to shifts from −1.47 to +2.45 mm/s, so one outside that range may be further off."], "values": {"sites": {"Au": {"isomer_shift_mm_per_s": null, "quadrupole_splitting_mm_per_s": 1.66, "Vzz_1e21_V_per_m2": 15.7, "asymmetry": 0, "Vzz_axis": "along c"}}}, "structure": {"cell": {"a": 4.485, "c": 7.446}, "sites": [["Sr", "1a", 0, 0, 0], ["Au", "2d", "1/3", "2/3", 0.2977], ["Zn", "2d", "1/3", "2/3", 0.7016], ["In", "1b", 0, 0, 0.5]], "relaxed_in": "r²SCAN", "starting_structure": "a calculated one from the Alexandria database"}, "ground_state": {"method": "r²SCAN", "program": "dft", "energy_above_hull_meV_per_atom": 47, "magnetic_order": "none"}, "notes_on_the_results": {"notes": ["The parameters are for atoms at rest. Velocities are for the γ ray of 77.3 keV. The splitting has the sign of eQVzz, for the ground level's tabulated quadrupole moment Q of +547 mb (Stone, IAEA, INDC(NDS)-0833, 2021).", "At Au the isomer shift comes out as +4.92 mm/s.", "At Au, a coarser mesh of k-points changes the quadrupole splitting by 0.13 mm/s.", "By Löwdin's projections in the DFT code, Au's d orbitals hold 9.70 electrons, and dxy + dx²−y² − (dxz + dyz)/2 − dz² is −0.04, with z along the axis of Vzz. These counts move charge from anions to cations, so they compare only between sites with like neighbours, and to about 0.03 electron. A positive imbalance makes Vzz more positive, but uneven p orbitals, which aren't counted, often outweigh it.", "The isomer shift is against a source in Pt, from the density at the nucleus by a straight line that is fitted to the measured shifts of 12 sites. It misses those by nearly a fifth of their range, so the shift isn't given as a value."]}, "run_times": {"this_property": ["r²SCAN single point with electric field gradients (6 atoms, 3,564 k-points): 25 s on 4 vCPUs (Intel Xeon).", "r²SCAN single point with electric field gradients on a coarser k-mesh as a check (6 atoms, 1,728 k-points): 49 s on 4 vCPUs (Intel Xeon).", "r²SCAN single point (6 atoms, 847 k-points): 21 s on 4 vCPUs (AMD EPYC).", "Together these used 6.3 vCPU-minutes."]}}